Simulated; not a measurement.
{"formula": "KNa5Te3", "space_group": "Cmcm", "property": "orbital make-up of the electronic states", "method": {"name": "r²SCAN+rVV10, with Löwdin's projections of the states", "program": "our DFT code", "known_error": "In our tests on 61 crystals, our DFT code and VASP agreed within 0.05 eV on a centre and 1 point on a share nine times in ten, but another choice of orbitals often changes a share by 10 to 60% of itself, and typically moves a centre by 0.1 eV, or by 0.3 for an early metal's d and 0.7 for a metal's p."}, "notes": ["Our DFT code projects the states on free atoms' orbitals, made orthogonal by Löwdin's method, and our own script averages over energy, so counts and shares are approximate.", "A shell's centre is the mean energy of the middle 80% of its filled states, over all its element's atoms, and its marks are the means around their 10% and 90% points. Its count includes its share of the bonds, so a formally empty shell has one too.", "Energies are from the valence-band top, and states are counted down to −17 eV. A shell may have gaps between its marks, so its centre is a mean and needn't be a level. Weight in a distant band can pull a mark far out, and the centre too.", "The shares of the highest filled and the lowest empty state are means over any states that are degenerate with them. Those within 0.3 eV can differ, since a flatter band nearby can outweigh that state.", "These states are calculated without spin–orbit coupling, which would split Te 5p.", "The remaining notes are on the crystal's structure and ground state.", "The gap in r²SCAN+rVV10 is typically 20 to 30% too narrow, by our tests.", "With spin–orbit coupling a gap in r²SCAN+rVV10 is usually too narrow, so it needn't be nearer the real one than the gap without."], "caution": "Some of these results are doubtful; see the notes after them.", "values": {"filled_shells": {"K 3p": {"electrons_per_atom": 6.0, "centre_eV": -13.56, "lower_mark_eV": -13.6, "upper_mark_eV": -13.5}, "Te 5s": {"electrons_per_atom": 1.8, "centre_eV": -9.24, "lower_mark_eV": -9.4, "upper_mark_eV": -9.1}, "Te 5p": {"electrons_per_atom": 5.3, "centre_eV": -0.75, "lower_mark_eV": -1.7, "upper_mark_eV": -0.2}}, "shares_within_0.3_eV_of_the_valence_band_top_percent": {"Te 5p": 97, "the rest": 3}, "shares_within_0.3_eV_of_the_conduction_band_bottom_percent": {"Te 5s": 25, "Te 5p": 6, "the rest": 69}, "shares_of_the_highest_filled_state_percent": {"Te 5p": 99, "the rest": 1}, "shares_of_the_lowest_empty_state_percent": {"Te 5s": 28, "the rest": 72}}, "structure": {"cell": {"a": 5.003, "b": 16.91, "c": 13.866}, "sites": [["K", "4c", 0, 0.1357, 0.25], ["Na", "4a", 0, 0, 0], ["Na", "8f", 0, 0.1934, 0.5662], ["Na", "8f", 0, 0.4556, 0.1373], ["Te", "4c", 0, 0.9168, 0.25], ["Te", "8f", 0, 0.3738, 0.5576]], "relaxed_in": "r²SCAN+rVV10", "starting_structure": "a calculated one from the Alexandria database"}, "ground_state": {"method": "r²SCAN+rVV10", "program": "our DFT code", "energy_above_hull_meV_per_atom": 48, "magnetic_order": "none"}, "notes_on_the_results": {"notes": ["The highest energy at which K 3p holds most of the states is −13.48 eV, and the next band begins 3.90 eV above that.", "The rest of the states lies in shells that aren't named, such as most elements' outer s, or in no orbital, as between the atoms. At the conduction-band bottom it is so large that the named shells are a poor description. Most metals' empty p shells aren't projected on, so their neighbours' counts and shares take in part of that weight."]}, "run_times": {"this_property": ["Our DFT code, r²SCAN+rVV10 single point with density of states (18 atoms, 108 k-points, 576-point k-mesh for the density of states): 1.7 min on 16 vCPUs (Intel Xeon)."]}}